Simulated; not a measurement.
{"reaction": "WOCl4 + HF → WOFCl3 + HCl", "what": "Exchange of Cl in tetrachlorooxotungsten with HF, in the gas", "about": "Each species is calculated as one uncharged molecule in vacuum, in its lowest form found, whatever its form in a real solid, liquid or vapour. Molecules are chosen to fill series, and some have never been made.", "series": ["Exchange of Cl in WOCl4 with a co-reactant, in the gas"], "method": {"program": "The DFT code, in Gaussian basis sets, with all electrons and scalar relativity (X2C).", "structures": "Shapes, conformers and spins were searched with the learned potential OrbMol-v2. The lowest few of each spin were then relaxed in PBE0-D3(BJ), which also gave the harmonic vibrations. That used x2c-TZVPPall on C and H, and the energies' basis on other atoms.", "energies": "Single points on those structures, each with a search for lower electronic states, in x2c-TZVPPall (quadruple zeta from K on) with added diffuse functions, and with no counterpoise correction. Open shells are unrestricted, and so is a singlet where that lowers it. Each species has the spin that is lowest in ωB97M-V, which is the main method. ωB97M(2) is a double hybrid.", "CCSD(T)": "On restricted Hartree–Fock orbitals, in x2c-TZVPPall, plus MP2's change on going to x2c-QZVPPall with added diffuse functions. Hf to Hg instead have cc-pwCVTZ-PP and cc-pwCVQZ-PP, with core potentials. The valence is correlated, with any shells just under it, and the rest is frozen. It isn't extrapolated to a complete basis.", "thermal_terms": "An ideal gas at 1 bar, of rigid rotors with PBE0-D3(BJ)'s unscaled harmonic vibrations. The entropy of modes under about 100 cm⁻¹ is damped by Grimme's formula. Only one conformer counts, so entropies and free energies of floppy molecules are rough. All the methods share these terms, and the spin–orbit shift.", "charges_and_bond_orders": "Intrinsic charges and spin populations come from the DFT code's own form of intrinsic atomic orbitals, and bond orders are Wiberg–Mayer indices in similar orbitals.", "spin_orbit_coupling": "Its shift is that of self-consistent two-component PBE0, in a triple-zeta basis with spin–orbit core potentials on heavy atoms. A light degenerate radical has its first-order lowering instead, and a free F, Cl or Br atom has its hydride's shift plus that lowering (an atom's from the DFT code's built-in PBE atom)."}, "check_against_measurements": "On 30 measured exchange enthalpies (nearly all the mean, per ligand, of replacing all of a centre's halides, methyls or hydrides with HF or water), ωB97M-V is off by a mean of 5 kJ/mol (11%), and passes the marks that were set beforehand. Its changes between like molecules are 19% off, and 58 of the 58 clear ones have the right sign. The other methods' mean errors are PBE0-D3(BJ) 15% on 32, r²SCAN-D4 10% on 32, ωB97M(2) 9.7%, CCSD(T) 7.6%. Cases that the two ωB97M functionals were probably fitted to don't count for those.", "check_of_the_search": "Of 139 random reactions that were searched again, with 2.5 times the effort and other random starts, 0 of 263 species and 2 of 32 saddles came out over 4 kJ/mol lower. The largest fall in a barrier was 41 kJ/mol (13%). The reaction enthalpies moved by a mean of 0.1 kJ/mol (0.04%). That leaves out 1 whose repeat hadn't ended.", "products_less_reactants": {"enthalpy_at_298_K_kJ_per_mol": {"ωB97M-V": -25.2, "PBE0-D3(BJ)": -14.5, "r²SCAN-D4": -26.2, "ωB97M(2)": -19.4, "CCSD(T)": -18.0}, "agreement": "The 5 values agree on its sign. They span 12 kJ/mol, or 46% of ωB97M-V's.", "its_parts_kJ_per_mol": {"ωB97M-V electronic energy": -20.2, "spin–orbit shift": 0.4, "PBE0-D3(BJ) zero-point energy": -4.2, "heating to 298 K": -1.1}, "PBE0-D3(BJ)_entropy_at_298_K_J_per_mol_K": 14, "ωB97M-V_Gibbs_energy_at_1_bar_kJ_per_mol": {"298 K": -29, "500 K": -32, "700 K": -35}, "D3(BJ)_dispersion's_part_of_PBE0's_value_kJ_per_mol": 5.2}, "barrier": {"path": "One step, in the reactant's spin, in which one molecule of the co-reactant binds to the centre, and passes a hydrogen to the leaving ligand's donor atom. No other mechanism was searched, and one may be faster. Any complex of the two reactants isn't calculated here. Where a Lewis acid meets a base such as NH3 or H2O, the barrier from their complex can be higher by 100 kJ/mol or more.", "search": "It's the lowest found in 16 tries with the learned potential OrbMol-v2, refined in PBE0-D3(BJ). It was followed downhill to both sides in PBE0-D3(BJ) too.", "check_against_measurements": "This kind of step is unchecked, as the check had no such case. A check on 9 measured activation energies (of β-hydride elimination from alkyls of B, Al and Ga, and of the decay of SiH4, Si2H6 and GeH4) missed its marks, as only 5 gave a saddle in PBE0. With ωB97M-V added for such saddles, 9 of the same cases give one, and ωB97M-V is off by a mean of 10 kJ/mol (6.3%), and most on Si2H6, whose saddle lies under its products. Its changes between like molecules are 83% off, and too few are clear for a verdict.", "from_the_separate_reactants_to_the_saddle_without_tunnelling": {"enthalpy_at_298_K_kJ_per_mol": {"ωB97M-V": 21.4, "PBE0-D3(BJ)": 24.4, "r²SCAN-D4": 10.7, "ωB97M(2)": 21.6, "CCSD(T)": 26.3}, "agreement": "The 5 values agree on its sign. They span 16 kJ/mol, or 73% of ωB97M-V's.", "its_parts_kJ_per_mol": {"ωB97M-V electronic energy": 29.0, "spin–orbit shift": 0.7, "PBE0-D3(BJ) zero-point energy": -2.5, "heating to 298 K": -5.7}, "PBE0-D3(BJ)_entropy_at_298_K_J_per_mol_K": -142, "ωB97M-V_Gibbs_energy_at_1_bar_kJ_per_mol": {"298 K": 64, "500 K": 93, "700 K": 122}, "D3(BJ)_dispersion's_part_of_PBE0's_value_kJ_per_mol": -6.9}, "saddle_in_PBE0-D3(BJ)": {"imaginary_wavenumber_cm⁻¹": 410, "breaking": [{"bond": "F–H", "length_Å": 1.126, "order": 0.38}, {"bond": "W–Cl", "length_Å": 2.672, "order": 0.3}], "forming": [{"bond": "Cl–H", "length_Å": 1.582, "order": 0.46}, {"bond": "W–F", "length_Å": 2.116, "order": 0.32}], "moving_hydrogen's_intrinsic_charge_e": 0.36, "centre's_intrinsic_charge_e": 1.61, "atoms_Å": "W 0.000 0.000 0.000; O 0.270 -0.709 1.483; Cl -1.379 1.128 -1.992; Cl -0.635 -1.886 -1.098; Cl 2.022 0.067 -0.930; Cl 0.061 2.158 0.709; F -2.078 0.208 0.336; H -2.148 0.677 -0.686"}}, "rates": {"method": "Transition-state theory for this one path, with no tunnelling or recrossing, for a free precursor molecule in 100 Pa of the co-reactant. It's capped where the step or its reverse would outrun the collisions of hard spheres 5 Å across. Where the two bind by over about 90 kJ/mol, most of the precursor can be held as their complex, and reacts more slowly than this. It's the forward rate alone, in the high-pressure limit, so a small molecule at a reactor's pressure can be far slower, and a surface far faster. The rates aren't checked against measurements, and an error of 10 kJ/mol changes one 8-fold at 300 °C. The methods share their entropies, whose error can be tenfold too, and isn't in the spread.", "200 °C": {"log10_of_the_rate_per_s": {"ωB97M-V": 0.2, "PBE0-D3(BJ)": -0.2, "r²SCAN-D4": 1.4, "ωB97M(2)": 0.1, "CCSD(T)": -0.4}, "spread_across_methods_in_powers_of_ten": 1.7, "in_ωB97M-V": {"set_by": "the saddle", "ΔH_kJ_per_mol": 20, "log10_of_the_prefactor_of_exp(−ΔH/RT)_per_s": 2.4}}, "300 °C": {"log10_of_the_rate_per_s": {"ωB97M-V": 0.6, "PBE0-D3(BJ)": 0.4, "r²SCAN-D4": 1.6, "ωB97M(2)": 0.6, "CCSD(T)": 0.2}, "spread_across_methods_in_powers_of_ten": 1.4, "in_ωB97M-V": {"set_by": "the saddle", "ΔH_kJ_per_mol": 20, "log10_of_the_prefactor_of_exp(−ΔH/RT)_per_s": 2.5}}, "400 °C": {"log10_of_the_rate_per_s": {"ωB97M-V": 1.0, "PBE0-D3(BJ)": 0.7, "r²SCAN-D4": 1.8, "ωB97M(2)": 1.0, "CCSD(T)": 0.6}, "spread_across_methods_in_powers_of_ten": 1.2, "in_ωB97M-V": {"set_by": "the saddle", "ΔH_kJ_per_mol": 21, "log10_of_the_prefactor_of_exp(−ΔH/RT)_per_s": 2.6}}}, "species": [{"species": "WOCl4", "name": "tetrachlorooxotungsten", "formula": "Cl4OW", "spin": "singlet", "starts_relaxed": {"by the learned potential": 16, "by DFT, until clearly higher": 3}, "in_PBE0-D3(BJ)": {"bonds_to_the_centre": [{"ligand": "O", "count": 1, "distances_Å": {"W–O": 1.662}, "bond_order": 1.98, "relaxed_force_constant_N_per_m": 1019, "ligand's_intrinsic_charge_e": -0.4}, {"ligand": "Cl", "count": 4, "distances_Å": {"W–Cl": 2.281}, "bond_order": 0.89, "relaxed_force_constant_N_per_m": 235, "ligand's_intrinsic_charge_e": -0.28}], "angles_degrees": {"Cl–W–Cl": [87, 152], "Cl–W–O": [104]}, "centre's_charge_e": {"intrinsic": 1.54, "Bader": 2.67}, "dipole_moment_D": 0.58, "highest_filled_level_eV": -8.94, "orbital_gap_eV": 4.01, "zero_point_energy_kJ_per_mol": 23.2, "entropy_at_298_K_J_per_mol_K": 383, "strongest_harmonic_infrared_bands_[cm⁻¹,km/mol]": [[154, 31], [264, 3], [391, 299], [411, 6], [1092, 89]], "atoms_Å": "W 0.000 0.000 0.000; O -0.677 -0.722 1.335; Cl -1.793 0.533 -1.306; Cl 0.365 -1.734 -1.436; Cl 2.242 -0.050 0.422; Cl 0.086 2.213 0.551"}}, {"species": "HF", "name": "hydrogen fluoride", "formula": "HF", "smiles": "F", "spin": "singlet"}, {"species": "WOFCl3", "name": "trichlorofluorooxotungsten", "formula": "Cl3FOW", "spin": "singlet", "starts_relaxed": {"by the learned potential": 16, "by DFT, until clearly higher": 3}, "in_PBE0-D3(BJ)": {"bonds_to_the_centre": [{"ligand": "O", "count": 1, "distances_Å": {"W–O": 1.663}, "bond_order": 1.97, "relaxed_force_constant_N_per_m": 1023, "ligand's_intrinsic_charge_e": -0.42}, {"ligand": "F", "count": 1, "distances_Å": {"W–F": 1.854}, "bond_order": 0.74, "relaxed_force_constant_N_per_m": 436, "ligand's_intrinsic_charge_e": -0.44}, {"ligand": "Cl", "count": 3, "distances_Å": {"W–Cl": 2.276}, "bond_order": 0.89, "relaxed_force_constant_N_per_m": 248, "ligand's_intrinsic_charge_e": -0.29}], "angles_degrees": {"Cl–W–Cl": [88, 149], "Cl–W–F": [85, 153], "Cl–W–O": [103, 106], "F–W–O": [104]}, "centre's_charge_e": {"intrinsic": 1.73, "Bader": 2.83}, "dipole_moment_D": 0.75, "highest_filled_level_eV": -9.29, "orbital_gap_eV": 4.58, "zero_point_energy_kJ_per_mol": 25.9, "entropy_at_298_K_J_per_mol_K": 384, "strongest_harmonic_infrared_bands_[cm⁻¹,km/mol]": [[279, 25], [401, 142], [412, 44], [670, 127], [1095, 97]], "atoms_Å": "W 0.000 0.000 0.000; O -0.723 -0.722 1.312; F -1.420 0.451 -1.104; Cl 0.362 -1.673 -1.501; Cl 2.209 -0.098 0.531; Cl 0.059 2.224 0.481"}}, {"species": "HCl", "name": "hydrogen chloride", "formula": "HCl", "smiles": "Cl", "spin": "singlet"}], "run_times": ["search over shapes, conformers and spins, with the learned potential OrbMol-v2, 4 runs (2 to 6 atoms): 9 to 21 s each on 4 vCPUs (AMD EPYC).", "PBE0-D3(BJ) relaxations and vibrations, in the DFT code, 4 runs (2 to 6 atoms): 4 to 598 s each on 4 vCPUs (AMD EPYC).", "single points in four functionals, with PBE0's charges and bond orders, in the DFT code, 4 runs (2 to 6 atoms): 8 to 90 s each on 4 vCPUs (AMD EPYC).", "PBE0 single points without and with spin–orbit coupling, in the DFT code, 5 runs (2 to 8 atoms): 3 to 12 s each on 4 vCPUs (AMD EPYC).", "CCSD(T) in a triple-zeta basis, and MP2 in a quadruple-zeta one, in the DFT code, 3 runs (6 to 8 atoms): 40 to 128 s each on 16 vCPUs (AMD EPYC).", "CCSD(T) in a triple-zeta basis, and MP2 in a quadruple-zeta one, in the DFT code, 2 runs (2 atoms): 3 s each on 4 vCPUs (AMD EPYC).", "search for the saddle point, with the learned potential OrbMol-v2 (8 atoms): 99 s on 4 vCPUs (AMD EPYC).", "PBE0-D3(BJ) saddle search and vibrations, in the DFT code (8 atoms): 513 s on 8 vCPUs (AMD EPYC).", "single points in four functionals, with PBE0's charges and bond orders, in the DFT code (8 atoms): 63 s on 8 vCPUs (AMD EPYC)."]}